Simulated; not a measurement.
{"formula": "Ca3RhZn2", "space_group": "Pnma", "property": "orbital make-up of the electronic states", "method": {"name": "r²SCAN, with Löwdin's projections of the states", "program": "our DFT code", "known_error": "In our tests on 61 crystals, our DFT code and VASP agreed within 0.05 eV on a centre and 1 point on a share nine times in ten, but another choice of orbitals often changes a share by 10 to 60% of itself, and typically moves a centre by 0.1 eV, or by 0.3 for an early metal's d and 0.7 for a metal's p."}, "notes": ["Our DFT code projects the states on free atoms' orbitals, made orthogonal by Löwdin's method, and our own script averages over energy, so counts and shares are approximate.", "A shell's centre is the mean energy of the middle 80% of its filled states, over all its element's atoms, and its marks are the means around their 10% and 90% points. Its count includes its share of the bonds, so a formally empty shell has one too.", "In our tests against measurement (in arXiv:1505.05245 and arXiv:2007.11150), r²SCAN put the d states of Zn and Cd 1.6 to 3.2 eV too high.", "Energies are from the Fermi level, and states are counted down to −12 eV, or −17 for Zn 3d. A shell may have gaps between its marks, so its centre is a mean and needn't be a level. Weight in a distant band can pull a mark far out, and the centre too.", "Densities of states are of both spins, and are converged to about 5%, except beside narrow peaks and in dips. Those at the Fermi level are averaged over about 0.1 eV, so beside a steep edge they take in its tail.", "The empty d shell of Ca is projected on for the shares, and not for the counts.", "The d shell of Ca is wide enough to take in part of the neighbours' states, so its weight at the Fermi level can be too high."], "caution": "Some of these results are doubtful; see the notes after them.", "structure": {"cell": {"a": 11.981, "b": 4.216, "c": 12.103}, "sites": [["Ca", "4c", 0.0538, 0.25, 0.126], ["Ca", "4c", 0.2223, 0.25, 0.7913], ["Ca", "4c", 0.3858, 0.25, 0.0489], ["Rh", "4c", 0.1242, 0.25, 0.3683], ["Zn", "4c", 0.2983, 0.25, 0.4852], ["Zn", "4c", 0.4761, 0.25, 0.8135]], "relaxed_in": "r²SCAN", "starting_structure": "a calculated one from the Alexandria database"}, "values": {"filled_shells": {"Rh 4d": {"electrons_per_atom": 9.0, "centre_eV": -2.16, "lower_mark_eV": -3.2, "upper_mark_eV": -1.4}, "Zn 3d": {"electrons_per_atom": 10.0, "centre_eV": -7.34, "lower_mark_eV": -7.5, "upper_mark_eV": -7.2}}, "states_at_the_fermi_level_per_eV_per_atom": 0.52, "mean_states_per_eV_per_atom_in_ranges_from_the_fermi_level": {"−1.5 to 0 eV": 0.47, "−0.3 to 0 eV": 0.43, "0 to 0.3 eV": 0.61, "0 to 1.5 eV": 0.79}, "shares_at_the_fermi_level_percent": {"Ca 3d": 41, "Rh 4d": 10, "the rest": 48}, "states_at_the_fermi_level_per_eV_per_atom_of_its_element": {"Ca 3d": 0.43, "Rh 4d": 0.31, "Zn 3d": 0.006}}, "ground_state": {"method": "r²SCAN", "program": "our DFT code", "energy_above_hull_meV_per_atom": 0, "magnetic_order": "none"}, "notes_on_the_results": {"notes": ["Within 1.5 eV of the Fermi level the density of states, per eV and atom and averaged over about 0.1 eV, is highest (1.02) at +1.30 eV. Within 1.5 eV of the Fermi level it is lowest (0.22) at −1.10 eV.", "The rest of the states lies in shells that aren't named, such as most elements' outer s, or in no orbital, as between the atoms. At the Fermi level it is so large that the named shells are a poor description. Most metals' empty p shells aren't projected on, so their neighbours' counts and shares take in part of that weight."]}, "run_times": {"this_property": ["Our DFT code, r²SCAN single point with density of states, 2 runs (24 atoms, 81 k-points, 576-point k-mesh for the density of states): 93 s to 2.0 min each on 16 vCPUs (AMD EPYC).", "Of these, the runs added for the analysis of the shells (methods run: r²SCAN) used 25 vCPU-minutes.", "Of these, the runs added for the analysis of the Fermi level (methods run: r²SCAN) used 31 vCPU-minutes.", "A calculation may also rest on runs that weren't added for it."]}}